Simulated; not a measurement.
{"formula": "TiBr2", "space_group": "P-3m1", "property": "magnetic ordering temperature, exchange couplings and magnons", "method": {"name": "r²SCAN+U+rVV10 (U = 1.4 eV on Ti) fit to collinear orders' energies, with a classical Monte Carlo", "program": "The DFT code and UppASD 6.0.2", "known_error": "On oxides and fluorides with a U it was mostly too low, and came within a quarter of the measured ordering temperature for 7 of 9 in our first test but only 1 of 11 in a second, where it gave 0.1 to 2 times the measured one, and it was far too high for a ferromagnetic iodide."}, "notes": ["The couplings are from the energies of collinear orders, with the relaxed crystal held. 16 runs were made, in cells of up to 12 atoms. The k-meshes have 30 to 72 points. The order's distortion, which is averaged out of the structure, is left out of these runs too. It lowers the calculated order, so the model can understate that order's stability and its ordering temperature.", "The magnons are from linear spin-wave theory without anisotropy.", "The Curie–Weiss temperature is much rougher than an ordering temperature, and can have the wrong sign where couplings compete.", "A coupling's neighbours are the number of such pairs that an atom of its first site has, on average.", "With the same couplings, quantum spins S would have mean-field and Curie–Weiss temperatures (S + 1)/S times as large as these classical ones.", "With a U the couplings and magnons may still be too strong. Classical spins order too low, which can hide that in the temperature.", "The remaining notes are on the crystal's structure and ground state.", "In our tests on five chlorides and bromides, the gap in r²SCAN with a U was up to 1.5 eV too narrow.", "r²SCAN+U+rVV10 can choose the wrong magnetic order, or give one to a crystal that really has none."], "caution": "Some of these results are doubtful; see the notes after them.", "structure": {"cell": {"a": 3.894, "c": 6.214}, "sites": [["Ti", "1a", 0, 0, 0], ["Br", "2d", "1/3", "2/3", 0.2443]], "relaxed_in": "r²SCAN+U+rVV10 (U = 1.4 eV on Ti)", "starting_structure": "a calculated one from the Materials Project"}, "values": {"neel_temperature_K": 12, "mean_field_temperature_K": 43, "curie_weiss_temperature_K": -115, "model_keeps_the_order": true, "magnon_bandwidth_meV": 19, "fastest_magnon_speed_km_per_s": 9.7, "slowest_magnon_speed_km_per_s": 0.89, "mean_spins_with_what_they_induce_μB": {"Ti": 2.0}, "chief_couplings": [{"pair": "Ti–Ti", "distance_Å": 3.89, "neighbours": 6, "spins": "67% opposed", "J_meV": -4.48}, {"pair": "Ti–Ti", "distance_Å": 6.74, "neighbours": 6, "spins": "67% opposed", "J_meV": -0.61}, {"pair": "Ti–Ti", "distance_Å": 7.33, "neighbours": 12, "spins": "33% opposed", "J_meV": 0.01}, {"pair": "Ti–Ti", "distance_Å": 7.79, "neighbours": 6, "spins": "parallel", "J_meV": 0.13}]}, "measured": ["Measured on TiBr2 (phase not stated): Curie-Weiss temperature -1110 K (90 to 300 K)."], "ground_state": {"method": "r²SCAN+U+rVV10", "program": "dft", "energy_above_hull_meV_per_atom": 0, "magnetic_order": "antiferromagnetic"}, "notes_on_the_results": {"notes": ["They are fitted to E = −Σ J e·e over pairs of unit vectors, so a positive J favours parallel spins. There are 5 couplings, out to 7.8 Å, which take in those of longer bonds. Of the couplings, 1 is too small to tell from none, and taken as none. The fit misses the energies by 0.03 meV per spin, where those energies span 20 meV per spin.", "All of one atom's couplings add up to: Ti +11.0 meV. In such a sum each counts as positive where it favours this order. In the model, parallel spins lie 20 meV per spin above this order, with the structure held.", "In the model this order is stable against every small turn, so no spiral, canting or other order lies lower.", "In one direction its order has next to no stiffness, since its layers or chains are hardly coupled or since couplings cancel, and a lone layer or chain of such spins never quite orders. So the Monte Carlo's figure is only an estimate: the temperature at which the order spreads across the finite sample that was simulated, or across one of its layers. Whether and where the real crystal orders would depend on its anisotropy and on quantum fluctuations, which are left out. Couplings that oppose this order cancel 48% of those that favour it. The Monte Carlo's figure is sensitive to errors in that share.", "The remaining notes are on the crystal's structure and ground state.", "In its magnetic order, a distortion strains the crystal by up to 0.4%, which is averaged out in the structure that is given."]}, "run_times": {"this_property": ["r²SCAN+U+rVV10 single point, 16 runs (spin-polarised): from 10 s (6 atoms, 60 k-points) to 22 s (12 atoms, 30 k-points) on 4 vCPUs (AMD EPYC), summing to 4.5 min.", "UppASD, classical Heisenberg Monte Carlo temperature scan with the model's ground state and spin waves (2 spins and 30 couplings per cell, supercells of some thousands of spins): 46 s on 16 vCPUs (AMD EPYC).", "Together these used 30 vCPU-minutes."]}}